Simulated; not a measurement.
{"formula": "Zn2TiO4", "space_group": "P4_322", "property": "point defect", "of": {"defect": "O vacancy", "site": ["O", "8d", 0.0244, 0.2646, 0.2503]}, "method": {"name": "HSE06 supercell at one k-point, with the atoms held where r²SCAN left them after a search in PBEsol, and corrected for its size", "program": "VASP 6.6.1, with our DFT code for the band gap and the permittivities, and pydefect 0.10.1 for the correction", "known_error": "Seven anion vacancies' levels were 0.5 eV from measured ones on average."}, "notes": ["In such a compound of Ti, HSE06's gap may be too wide as well as too narrow, and the levels' depths err with it.", "The remaining notes are on the crystal's structure and ground state.", "The gap in r²SCAN is typically 20 to 30% too narrow, by our tests."], "caution": "Some of these results are doubtful; see the notes after them.", "structure": {"cell": {"a": 5.999, "c": 8.38}, "sites": [["Zn", "4a", 0, 0.2432, 0], ["Zn", "4c", 0.2534, 0.2534, 0.625], ["Ti", "4b", 0.5, 0.2376, 0], ["O", "8d", 0.0244, 0.2646, 0.2503], ["O", "8d", 0.265, 0.4844, 0.0168]], "relaxed_in": "r²SCAN", "starting_structure": "a measured one from the Crystallography Open Database"}, "values": {"host_band_gap_eV": 4.16, "stable_charges": [2, 0], "further_charges_may_be_stable": true, "transition_levels": [{"charges": "+2/0", "above_valence_band_eV": 2.91, "below_conduction_band_eV": 1.25}]}, "ground_state": {"method": "r²SCAN", "program": "our DFT code", "energy_above_hull_meV_per_atom": 13, "magnetic_order": "none"}, "notes_on_the_results": {"notes": ["Charges from +2 to 0 were calculated, in a supercell of 112 atoms whose images lie 11.9 Å apart. There, at one mean-value k-point, away from Γ, VASP relaxed seven defect structures with PBEsol, and then, with r²SCAN, the best at each charge that the defect held. A relaxation stops, often at its first step in the second functional, once it is predicted to gain under 4 meV more in the first or 8 meV in the second, and that gain is counted. One that runs out of steps may have up to 50 meV left. The size correction (after Kumagai and Oba) uses a static permittivity of 20 to 27 by axis. Of two sites it is on the one that is lowest at a charge of +2, by 0.23 eV in PBEsol. Its other charges were started only there, and on another site its levels may differ.", "VASP then ran HSE06 on three of the defect's structures and on the perfect cell, with the atoms held. Those are the states that were stable in r²SCAN or might become so, and the hybrid hasn't tested any other charge. The valence-band top is the perfect cell's highest level, moved by r²SCAN's step from its k-point to the true top, and the gap of 4.2 eV is HSE06's by our DFT code.", "As the Fermi level rises through the gap, the defect's charge goes from +2 to 0. (+2/0) lies 2.91 eV above the valence-band top and 1.25 eV below the conduction-band bottom. It takes more than one electron at once (negative U), and there the charge +1 lies 0.35 eV higher. No negative state was found to be stable in the gap.", "Counting from the valence-band top, the study from r²SCAN's energies, in the same gap, has (+2/0) at 2.80 eV.", "At a charge of +2, its nearest Ti (at first 1.91 Å away) moves about 0.35 Å outwards, and its 3 nearest Zn (at first 1.97 to 2.11 Å away) move by 0.2 to 0.6 Å outwards. At a charge of 0, its nearest Ti (at first 1.91 Å away) moves about 0.3 Å outwards, and its 3 nearest Zn (at first 1.97 to 2.11 Å away) move by 0.2 to 0.6 Å inwards.", "At a charge of +2, HSE06 leaves a force of 0.7 eV/Å, net of any in the perfect cell, on an atom, so that state might gain up to some tenths of an eV by relaxing.", "No run was made at a negative charge, since the search stops where PBEsol shows no level of the defect's own for more electrons, so such a state isn't ruled out."]}, "run_times": {"this_property": ["Our DFT code, r²SCAN single point (28 atoms, 36 k-points): 11 s on 4 vCPUs (AMD EPYC 9R45).", "Our DFT code, HSE06 single point with band energies (28 atoms, 32 k-points, bands at 3 k-points): 2.1 min on 16 vCPUs (AMD EPYC).", "Our DFT code, r²SCAN single point with band energies (28 atoms, 64 k-points, bands at 4 k-points): 30 s on 4 vCPUs (AMD EPYC).", "Our DFT code, r²SCAN DFPT Γ-point phonons, permittivity and Born charges with their ground state (28 atoms, 64 k-points, further k-points of its own for the field's response): 11 min on 4 vCPUs (Intel Xeon Platinum 8259CL).", "pydefect, finite-size charge corrections, 9 runs: 2 to 3 s each on 4 vCPUs, summing to 20 s.", "Its runs, timed or not, include those on the perfect crystal, and the semilocal search for the defect's structures."]}}